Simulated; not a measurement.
{"formula": "Mn2VO3(PO4)", "space_group": "Cm", "property": "electronic permittivity and Born charges", "method": {"name": "HSE06 perturbation theory, with the ions held, on the structure from r²SCAN+U (U = 1.7 eV on Mn and 1 eV on V), in its magnetic order", "program": "dft", "known_error": "In our tests of HSE06 on 15 magnetic insulators, beside four in which it gave no value or didn't finish, the electronic permittivity was typically 6% from the measured one, and no crystal's mean error was much over 10%, except in two compounds of Eu, whose values were 20 and 51% too high."}, "notes": ["The indices and the reflectance, at normal incidence, hold well below the gap and above the vibrations, and the polarisability is by Clausius and Mossotti's relation. A single permittivity is a mean over directions, and the single index and the reflectance follow from the mean electronic permittivity. The principal indices are listed lowest first, and the birefringence is their spread.", "Tensors have x along a and y in the plane of a and b, and a Born tensor is that of the atom at its site's listed position, with a row for each direction of the field. An element's sites are numbered in the structure's order.", "The structure's stability wasn't tested in HSE06.", "The remaining notes are on the crystal's structure and ground state.", "In our tests on oxides of divalent Mn or Ni, the gap in r²SCAN with a U was mostly too narrow, by up to 1.8 eV.", "r²SCAN+U can choose the wrong magnetic order, or give one to a crystal that really has none."], "structure": {"cell": {"a": 6.581, "b": 8.641, "c": 4.781, "beta": 102.82}, "sites": [["Mn", "4b", 0, 0.1919, 0], ["V", "2a", 0.2712, 0, 0.5934], ["P", "2a", 0.7306, 0, 0.4071], ["O", "2a", 0.1245, 0, 0.2522], ["O", "2a", 0.5298, 0, 0.5276], ["O", "2a", 0.9106, 0, 0.6767], ["O", "4b", 0.2325, 0.3537, 0.2259], ["O", "4b", 0.2649, 0.1647, 0.7868]], "relaxed_in": "r²SCAN+U (U = 1.7 eV on Mn and 1 eV on V)", "starting_structure": "a calculated one from the Materials Project"}, "values": {"electronic_permittivity": 3.95, "refractive_index": 1.99, "principal_refractive_indices": [1.939, 2.002, 2.023], "birefringence": 0.083, "reflectance_below_the_gap": 0.109, "electronic_polarisability_Å3_per_formula_unit": 15.7, "electronic_permittivity_tensor": [[3.77, 0, 0.05], [0, 4.01, 0], [0.05, 0, 4.08]], "born_charges_e": [{"site": "Mn", "mean": 2.56, "tensor": [[2.48, -0.04, 0.07], [-0.31, 2.6, 0.01], [0.07, -0.26, 2.61]]}, {"site": "V", "mean": 4.49, "tensor": [[4.83, 0, 0.01], [0, 3.96, 0], [-0.52, 0, 4.69]]}, {"site": "P", "mean": 4.32, "tensor": [[5.13, 0, -0.37], [0, 3.85, 0], [-0.3, 0, 3.97]]}, {"site": "O1", "mean": -2.02, "tensor": [[-1.42, 0, -0.85], [0, -1.01, 0], [-0.93, 0, -3.65]]}, {"site": "O2", "mean": -2.34, "tensor": [[-4.9, 0, 1.13], [0, -0.86, 0], [1.34, 0, -1.26]]}, {"site": "O3", "mean": -2.02, "tensor": [[-2.34, 0, -0.8], [0, -1.54, 0], [-0.51, 0, -2.18]]}, {"site": "O4", "mean": -1.94, "tensor": [[-1.78, 0.14, 0.25], [0.07, -2.23, -0.78], [0.07, -0.88, -1.82]]}, {"site": "O5", "mean": -1.83, "tensor": [[-1.35, 0.03, 0.13], [0.16, -2.57, -1.34], [0.32, -1.25, -1.58]]}]}, "ground_state": {"method": "r²SCAN+U", "program": "dft", "energy_above_hull_meV_per_atom": 0, "magnetic_order": "ferromagnetic"}, "run_times": {"this_property": ["HSE06 single point (11 atoms, 36 k-points, spin-polarised): 29 s on 16 vCPUs (AMD EPYC).", "HSE06 DFPT permittivity and Born charges with their ground state (11 atoms, 36 k-points, further k-points of its own for the field's response, spin-polarised): 3.8 min on 16 vCPUs (AMD EPYC).", "Together these used 68 vCPU-minutes."]}}